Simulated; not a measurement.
{"material": "amorphous Si₇₇Zr₁₅B₈ oxynitride with 55% N", "nominal_atomic_percent": {"B": 3.15, "N": 33.32, "O": 27.26, "Si": 30.35, "Zr": 5.91}, "how_its_cells_were_made": "The learned potential PET-MAD-S 1.6 cooled 6 melts of about 99 atoms (starting temperature 3600 to 4400 K) at 100 to 120 K/ps, with its pressure corrected to DFT's, to 45% of their starting temperature, and then to 300 K in a few ps. VASP, in r²SCAN+rVV10 without spin, then relaxed each glass's atoms and volume at 0 K. Springs kept the hot anions from pairing. So fast a quench leaves more disorder than a real glass has, and the composition may really crystallise or unmix.", "caution": "Some of these results are doubtful; see the notes after them.", "cells": 6, "density": {"method": "The volume that VASP's r²SCAN+rVV10 gave after the learned potential's quench.", "known_error": "It was 4% from the measured density (root mean square) in 45 oxide glasses and dense films.", "g_per_cm3": 3.16}, "thermal_conductivity": {"method": "Calculated by the harmonic theory of Allen and Feldman, in r²SCAN+rVV10 without spin, by our plane-wave PAW DFT code. That relaxed each cell's atoms again at its volume, to 0.003 eV/Å, and found its force constants by perturbation theory, at 500 eV and Γ. They were interpolated to 4×4×4 wavevectors, with the long-ranged forces of the Born charges. A mode's diffusivity sums its couplings to the others by the heat flux, and we gave that sum's delta function a Gaussian's standard deviation of 1.7 meV, which is four spacings of the lower half of the modes. The modes have Bose–Einstein statistics, and the structure is frozen at every temperature. Anharmonicity, the long free paths of sound waves, any electrons' heat and a film's interfaces are left out.", "known_error": "It usually reads low, and it failed its check on films. For about 55 bulk oxide glasses at room temperature, it gave a median 0.8 of the measured value, and 0.65 to 1.1 for eight in ten. About a quarter of those were measured as diffusivities, which we multiplied by our own heat capacities. For 19 oxide and nitride films the median was 0.8 too, but that range was 0.5 to 1.6, and it predicted the changes between one laboratory's films no better than assuming none. In–Zn and In–Ga–Zn oxides read 0.45 to 0.75, and no oxide of Hf or Zr could be checked. Other temperatures are nearly unchecked, and the cold values can be much lower still, as Si₃N₄'s was at 100 K.", "numerical_tests": "In tests on three to fourteen oxide cells each, other k-points, a higher cutoff or HSE06 moved the value at 300 K by under 2%. Twice the atoms moved Al₂O₃'s by 2%, and SiO₂'s by −1 ± 8%. VASP's force constants, with our own sum, agreed within 3% in two cells.", "cautions": ["Some of these results are doubtful; see the notes after them."], "at_300_k_w_per_m_k": 0.947, "its_standard_error_over_the_cells": 0.03, "by_cell_at_300_k_w_per_m_k": {"1": 1.05, "2": 0.921, "3": 0.877, "4": 0.985, "5": 0.87, "6": 0.975}, "thermal_diffusivity_at_300_k_mm2_per_s": 0.479, "by_temperature_w_per_m_k": {"100 K": 0.397, "150 K": 0.596, "200 K": 0.746, "250 K": 0.86, "300 K": 0.947, "400 K": 1.07, "500 K": 1.14, "600 K": 1.19}, "notes_on_the_results": {"cautions": ["In cell 5, some interpolated modes away from Γ are imaginary, and are left out."]}}, "minimum_thermal_conductivity": {"method": "Cahill and Pohl's formula, for comparison, with the speeds of sound from Voigt's averages of VASP's r²SCAN+rVV10 elastic constants. For those a learned potential proposed how the ions follow a strain.", "known_error": "For about 75 oxides and nitrides, the value at 300 K was a median 1.0 times the measured one, and 0.7 to 1.6 for eight in ten. Such cells' Young's moduli average about a fifth under the measured ones, so the speeds are probably a tenth low.", "longitudinal_and_transverse_speeds_km_per_s": [7.49, 4.18], "at_300_k_w_per_m_k": 1.3, "at_high_temperature_w_per_m_k": 1.7}, "thermodynamics": {"method": "Our harmonic sums over the same r²SCAN+rVV10 modes of our DFT code, at constant volume.", "known_error": "They weren't checked against measurements. They leave out anharmonicity, expansion, the glass transition and the configurational entropy.", "heat_capacity_j_per_g_k": {"100 K": 0.189, "150 K": 0.321, "200 K": 0.438, "250 K": 0.54, "300 K": 0.625, "400 K": 0.752, "500 K": 0.836, "600 K": 0.893}, "vibrational_entropy_at_300_k_j_per_k_and_mole_of_atoms": 12.4, "zero_point_energy_mev_per_atom": 104.0}, "vibrations": {"method": "Our sums over the same harmonic r²SCAN+rVV10 modes and Allen–Feldman diffusivities of our DFT code, with the cells pooled. A participation ratio is 1 where all atoms share a mode's energy equally.", "known_error": "They weren't checked against measurements. In four cells of various glasses, VASP's wavenumbers agreed within about 5 cm⁻¹ (root mean square). So small a cell describes the lowest band poorly, and overstates a localised mode's participation ratio.", "columns": ["per cent of the modes", "their mean diffusivity in mm²/s", "per cent of the conductivity at 300 K", "their mean participation ratio at Γ", "per cent of the infrared intensity at Γ, by the Born charges of every cell"], "by_wavenumber_per_cm": {"0 to 100": [3.3, 1.046, 12.2, 0.21, 0.2], "100 to 200": [10.2, 0.663, 23.0, 0.34, 1.1], "200 to 300": [12.1, 0.547, 21.0, 0.44, 2.1], "300 to 400": [12.7, 0.479, 17.2, 0.46, 3.9], "400 to 500": [11.4, 0.394, 11.1, 0.44, 7.3], "500 to 600": [8.5, 0.323, 5.7, 0.38, 7.0], "600 to 700": [8.0, 0.255, 3.5, 0.3, 7.2], "700 to 800": [7.4, 0.22, 2.2, 0.29, 10.9], "800 to 900": [7.5, 0.218, 1.7, 0.23, 18.5], "900 to 1000": [6.8, 0.217, 1.2, 0.18, 17.7], "1000 to 1100": [6.1, 0.231, 0.8, 0.17, 12.2], "1100 to 1200": [3.9, 0.194, 0.3, 0.11, 6.0], "1200 to 1300": [1.3, 0.117, 0.1, 0.04, 3.2], "1300 to 1400": [0.2, 0.071, 0.0, 0.03, 0.7], "1400 to 1500": [0.3, 0.039, 0.0, 0.02, 1.1], "1800 to 1900": [0.1, 0.051, 0.0, 0.02, 0.4], "1900 to 2000": [0.1, 0.028, 0.0, 0.02, 0.5]}}, "dielectric_response": {"method": "Perturbation theory in r²SCAN+rVV10 by our DFT code, on a shifted 2×2×2 mesh, with the ions' part from the harmonic modes at Γ. One soft mode can dominate that part in a cell, so these are medians over every cell.", "known_error": "These weren't themselves checked against measurements. In 356 oxide cells both constants were a median 2% above those of a method in VASP, whose static constant erred by about 25% against measured oxides. That one was 1.6 to 1.8 times too high for five of nine films with much La or Zr, and only 0.4 to 0.6 of the four highest measured constants, those of Nb₂O₅, SrTa₂O₆, LaLuO₃ and a bismuth borate.", "electronic_dielectric_constant": 3.67, "static_dielectric_constant": 8.59, "mean_born_charges_e": {"B": 2.1, "N": -2.36, "O": -2.0, "Si": 3.29, "Zr": 4.45}}, "notes_on_the_results": {"caution": ["In these cells, as last relaxed in r²SCAN+rVV10 by our DFT code, boron has only two neighbours within 2 Å at 2 of 18 sites. The learned potential's fast quench often leaves such atoms, which a real glass needn't have. In r²SCAN+rVV10, cells with them typically have a harmonic mode at 1,800 to 2,100 cm⁻¹, which cells without them lack."]}, "run_times": ["r²SCAN+rVV10 relaxation, perturbation theory with a field and Allen–Feldman sums in our DFT code, 6 runs (99 atoms): 354 to 438 s each on 16 vCPUs (AMD EPYC)."]}